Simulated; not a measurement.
{"formula": "Bi3In4S10", "space_group": "P-1", "property": "point defect", "of": {"defect": "F on S's site", "site": ["S", "2i", 0.3763, 0.4563, 0.67]}, "method": {"name": "r²SCAN supercell at one k-point, searched from several starting structures in PBEsol, corrected for its size, and set against HSE06's band edges", "program": "VASP 6.6.1, with our DFT code for the band edges and the permittivity, and pydefect 0.10.1 for the correction"}, "notes": ["Charges from +1 to −1 were calculated, in a supercell of 136 atoms whose images lie 14.0 Å apart. There, at one mean-value k-point, away from Γ, VASP relaxed 13 defect structures with PBEsol, and then, with r²SCAN, the best at each charge that the defect held. A relaxation stops, often at its first step in the second functional, once it is predicted to gain under 4 meV more in the first or 8 meV in the second, and that gain is counted. One that runs out of steps may have up to 50 meV left. The size correction (after Kumagai and Oba) uses a static permittivity of 32 to 62 by axis. Of three sites it is on the one that is lowest at a charge of +1, by 0.04 and 0.13 eV in PBEsol. Its other charges were started only there, and on another site its levels may differ. Of the 40 sites that S has, only three were calculated.", "The remaining notes are on the crystal's structure and ground state.", "Without spin–orbit coupling, the gap in r²SCAN of a compound of Pb, Bi or Po can be far wider than the real one, as it is in PbTe and Bi₂Te₃.", "With spin–orbit coupling a gap in r²SCAN is usually too narrow, so it needn't be nearer the real one than the gap without."], "caution": "Some of these results are doubtful; see the notes after them.", "values": {"host_band_gap_eV": 1.58, "stable_charges": [1, -1], "further_charges_may_be_stable": true, "transition_levels": [{"charges": "+1/-1", "above_valence_band_eV": 1.47, "below_conduction_band_eV": 0.11}], "formation_energy_with_fermi_level_at_valence_band_top_eV": {"+1": -0.6, "-1": 2.35}, "formation_energy_with_fermi_level_in_mid_gap_eV": 0.19, "growth_for_these_energies": {"favours_the_defect": "most", "chemical_potentials_from_elements_at_0_K_eV": {"F": -3.48, "S": -0.73}, "in_equilibrium_with": ["the phases into which the crystal would decompose, in its place", "elemental Bi", "solid In₂S₃ from the Materials Project", "solid BiInS₃ (structure by analogy)", "solid BiF₃ from the Materials Project"]}}, "structure": {"cell": {"a": 7.705, "b": 11.677, "c": 17.923, "alpha": 82.18, "beta": 89.96, "gamma": 89.96}, "sites": [["Bi", "2i", 0.0764, 0.247, 0.1163], ["Bi", "2i", 0.1242, 0.4443, 0.8117], ["Bi", "2i", 0.1271, 0.3099, 0.3659], ["Bi", "2i", 0.3276, 0.751, 0.8837], ["Bi", "2i", 0.3748, 0.5397, 0.1894], ["Bi", "2i", 0.3763, 0.6893, 0.6342], ["In", "2i", 0.1254, 0.0892, 0.7618], ["In", "2i", 0.125, 0.4026, 0.5798], ["In", "2i", 0.1248, 0.957, 0.4153], ["In", "2i", 0.1286, 0.8754, 0.0598], ["In", "2i", 0.3745, 0.0435, 0.5842], ["In", "2i", 0.375, 0.5993, 0.4199], ["In", "2i", 0.3759, 0.9161, 0.2372], ["In", "2i", 0.3786, 0.1277, 0.9457], ["S", "2i", 0.1198, 0.2622, 0.9715], ["S", "2i", 0.1198, 0.4789, 0.1022], ["S", "2i", 0.1225, 0.0453, 0.2725], ["S", "2i", 0.1244, 0.6678, 0.7405], ["S", "2i", 0.1252, 0.1859, 0.6188], ["S", "2i", 0.125, 0.6173, 0.5235], ["S", "2i", 0.1253, 0.8974, 0.5603], ["S", "2i", 0.1249, 0.9797, 0.9133], ["S", "2i", 0.1261, 0.7807, 0.1971], ["S", "2i", 0.1268, 0.543, 0.3305], ["S", "2i", 0.3686, 0.5193, 0.8976], ["S", "2i", 0.3702, 0.7327, 0.0278], ["S", "2i", 0.3723, 0.9556, 0.7275], ["S", "2i", 0.3753, 0.1028, 0.4391], ["S", "2i", 0.3747, 0.2196, 0.8069], ["S", "2i", 0.3753, 0.3836, 0.4767], ["S", "2i", 0.3765, 0.0178, 0.0863], ["S", "2i", 0.3756, 0.3215, 0.257], ["S", "2i", 0.3763, 0.4563, 0.67], ["S", "2i", 0.3756, 0.8163, 0.3804]], "relaxed_in": "r²SCAN", "starting_structure": "a calculated one from the Materials Project"}, "ground_state": {"method": "r²SCAN", "program": "our DFT code", "energy_above_hull_meV_per_atom": 9, "magnetic_order": "none"}, "notes_on_the_results": {"notes": ["Aligned by the mean electrostatic potential, HSE06's valence-band top lies 0.24 eV below r²SCAN's, and its conduction-band bottom 0.06 eV above r²SCAN's, whose gap is 1.27 eV with the supercell's settings. These values leave out spin–orbit coupling, which narrows the ground state's gap by 0.28 eV. Unless it is said below, a deep level stays put while those edges move, so its depth changes by that edge's shift.", "The level (+1/−1) takes more than one electron at once, but there the charge 0 lies 0.01 eV higher with its electron self-trapped (and its self-interaction taken out), so near that a negative U isn't shown.", "At a charge of +1, it has 2 In at 2.21 Å, where S had 2 In at 2.65 Å and 3 Bi at 2.71 to 3.19 Å (of which 3 Bi are now 3.81 to 3.97 Å away), and lies 0.7 Å off the site, and one Bi atom has moved 0.8 Å away from the defect's site. At a charge of −1, it has 1 In at 2.39 Å and 2 Bi at 2.40 to 2.57 Å, where S had 2 In at 2.65 Å and 3 Bi at 2.71 to 3.19 Å (of which 1 Bi is now 3.25 Å away and 1 In is now 3.39 Å away), and lies 1.1 Å off the site, and one In atom has moved 1.0 Å towards the defect's site.", "These energies put the crystal 9 meV per atom above its competing phases of other formulas, which is within the functional's error, so it is taken as level with them, which narrows the chemical potentials' range or fixes them.", "These further numbers aren't settled. The distortion that traps the electron costs 0.62 eV, so that its light would peak at 0.86 eV.", "With the Fermi level at the valence-band top, the formation energy is 0.88 eV at a charge of 0. By these runs that charge is never stable.", "F₂ is taken as no richer than at 1000 K and 1 bar, and all else is at 0 K. With the Fermi level less than 0.60 eV above the valence-band top its energy is below zero, so it would form until it had pushed the Fermi level back.", "The level (+1/−1) lies so near the conduction-band bottom that the charge −1 may not be stable. Only the nearest neighbours are listed, so longer bonds may be left out.", "The remaining notes are on the crystal's structure and ground state.", "The crystal's relaxation began in space group P1 with 68 atoms in the primitive cell, and ended within 0.03 Å of the higher symmetry of space group P-1.", "The ground state's band edges weren't searched for again with spin–orbit coupling, so its gap with that may be too wide."], "on_the_method": {"known_error": "Twenty donors' levels were 0.15 eV from measured ones on average, but the seven deeper than 0.1 eV were 0.4 off and the worst 1.4; formation energies were 0.5 eV off for Schottky and Frenkel pairs, nearly all in halides, and a like calculation of neutral oxygen vacancies was 0.8 eV off."}}, "run_times": {"this_property": ["Our DFT code, r²SCAN single point, 2 runs (68 atoms): 26 s (8 k-points) and 80 s (30 k-points) on 16 vCPUs (Intel Xeon).", "Our DFT code, HSE06 single point with band energies (68 atoms, 4 k-points, bands at 3 k-points): 3.8 h on 32 vCPUs (Intel Xeon).", "Our DFT code, r²SCAN single point with band energies (68 atoms, 18 k-points, bands at 4 k-points): 94 s on 16 vCPUs (Intel Xeon).", "Our DFT code, r²SCAN DFPT Γ-point phonons, permittivity and Born charges with their ground state (68 atoms, 12 k-points, further k-points of its own for the field's response): 79 min on 16 vCPUs (Intel Xeon).", "pydefect, finite-size charge corrections, 21 runs: 2 to 10 s each on 4 vCPUs, summing to 65 s.", "Its runs, timed or not, include those on the perfect crystal, and any on an element, but not those behind its hull of competing phases."]}}